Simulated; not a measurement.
{"formula": "C13H8AgF3N2O3S2", "space_group": "P-1", "property": "spin–orbit splittings at the band edges", "method": {"name": "r²SCAN with spin–orbit coupling", "program": "dft", "known_error": "In our tests on 11 semiconductors with no atom heavier than tellurium, r²SCAN's split-off energies were typically 5% under the measured ones (in Carrier and Wei, arXiv:cond-mat/0403409), while its gaps are usually too narrow, and its spin splittings have had only one test against measurement (Sakano et al., arXiv:1205.3005)."}, "notes": ["The bands, and so the gap, were made self-consistent with spin–orbit coupling, with no atom moved.", "The crystal has an inversion, which with time reversal keeps every level twofold, so no band's spins are split.", "Coordinates of k are in the reciprocal axes of the conventional cell.", "The remaining notes are on the crystal's structure and ground state.", "r²SCAN+rVV10 puts Cu's and Ag's filled d levels too high, so such a compound's gap is typically 0.6 to 1.1 eV too narrow, and can close."], "structure": {"cell": {"a": 7.96, "b": 9.724, "c": 10.218, "alpha": 110.65, "beta": 100.42, "gamma": 97.08}, "sites": [["Ag", "2i", 0.2142, 0.3489, 0.3733], ["C", "2i", 0.0125, 0.9818, 0.1951], ["C", "2i", 0.0036, 0.7646, 0.3216], ["C", "2i", 0.1, 0.1565, 0.8742], ["C", "2i", 0.1054, 0.2633, 0.811], ["C", "2i", 0.1227, 0.0123, 0.3291], ["C", "2i", 0.1188, 0.9028, 0.3901], ["C", "2i", 0.2488, 0.5283, 0.1767], ["C", "2i", 0.3257, 0.6336, 0.1313], ["C", "2i", 0.3305, 0.1374, 0.5305], ["C", "2i", 0.3881, 0.7998, 0.833], ["C", "2i", 0.4377, 0.6383, 0.4013], ["C", "2i", 0.4667, 0.7437, 0.2255], ["C", "2i", 0.474, 0.2534, 0.6361], ["O", "2i", 0.1065, 0.6209, 0.8111], ["O", "2i", 0.113, 0.7081, 0.6149], ["O", "2i", 0.2898, 0.5266, 0.6436], ["N", "2i", 0.2407, 0.1446, 0.4125], ["N", "2i", 0.3042, 0.5306, 0.3096], ["H", "2i", 0.0147, 0.0667, 0.149], ["H", "2i", -0.0004, 0.682, 0.37], ["H", "2i", 0.1371, 0.4414, 0.1077], ["H", "2i", 0.187, 0.1818, 0.9781], ["H", "2i", 0.1964, 0.3701, 0.8654], ["H", "2i", 0.2735, 0.6295, 0.0243], ["H", "2i", 0.4743, 0.639, 0.5091], ["H", "2i", 0.4694, 0.1739, 0.8081], ["S", "2i", 0.2033, 0.6463, 0.7115], ["S", "2i", 0.2726, 0.9706, 0.5525], ["F", "2i", 0.3308, 0.9179, 0.9122], ["F", "2i", 0.4863, 0.7522, 0.9232], ["F", "2i", 0.4915, 0.8459, 0.7605]], "relaxed_in": "r²SCAN+rVV10", "starting_structure": "a measured one from the Crystallography Open Database"}, "values": {"r²SCAN_gap_without_the_coupling_eV": 2.51, "r²SCAN_gap_with_the_coupling_eV": 2.49, "valence_top_at": "zone-boundary point k = (0, 0.5, 0)", "conduction_bottom_at": "zone-boundary point k = (0.5, 0, 0)", "valence_spin_splitting_meV": 0, "valence_spin_splitting_coefficient_α_eV_Å": 0, "conduction_spin_splitting_meV": 0, "conduction_spin_splitting_coefficient_α_eV_Å": 0}, "ground_state": {"method": "r²SCAN+rVV10", "program": "dft", "energy_above_hull_meV_per_atom": 294, "magnetic_order": "none"}, "notes_on_the_results": {"notes": ["Without the coupling, neither edge is a threefold level that lies clear of the other bands, so no split-off energy is given.", "The remaining notes are on the crystal's structure and ground state.", "Its volume ends 6% smaller than in the measured structure from which it began. The calculation leaves out thermal and zero-point expansion."]}, "run_times": {"this_property": ["r²SCAN single point, 2 runs (64 atoms): 12 s (18 k-points) and 35 s (80 k-points) on 16 vCPUs (AMD EPYC).", "r²SCAN single point with band energies, 2 runs (64 atoms, 18 k-points): 26 s (bands at 45 k-points) and 35 s (bands at 65 k-points) on 16 vCPUs (AMD EPYC).", "r²SCAN+SOC single point with band energies (64 atoms, 18 k-points, with a search for the band edges over many further k-points): 34 s on 16 vCPUs (AMD EPYC).", "Together these used 38 vCPU-minutes."]}}